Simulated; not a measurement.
{"formula": "TlF3", "space_group": "Pnma", "property": "surface energy and band edges", "of": {"face": "(0 3 1)", "termination": "Tl, with 2 F at 0.34 Å beneath it as cut"}, "method": {"name": "r²SCAN on a slab, with HSE06 for the band edges that are marked so", "program": "our DFT code", "known_error": "In our tests on ten faces, ionisation energies were on average 0.4 eV off in HSE06 and 0.8 in r²SCAN, and up to 1.1 and 1.7 too low (MgO), and seven faces' affinities 0.3 and 0.4 eV off on average, and up to 0.9 and 1.2; the surface energy is untested."}, "notes": ["The band edges are the crystal's own, and leave out the face's states in the gap.", "The cut breaks 16.8 Tl–F (2.23 to 2.44 Å) bonds per nm², for the two new faces together.", "The slab is bare and stoichiometric. A learned potential (PET-OMat) chose its cut and starting positions, from which r²SCAN relaxed it, with its middle held. A reconstruction may have been missed.", "The remaining notes are on the crystal's structure and ground state.", "The gap of a halide in r²SCAN is typically 25 to 35% too narrow, by our tests."], "caution": "The crystal's structure or ground state is in some doubt; see the notes after the results.", "structure": {"cell": {"a": 5.908, "b": 7.023, "c": 4.828}, "sites": [["Tl", "4c", 0.1296, 0.25, 0.04], ["F", "4c", 0.464, 0.25, 0.8682], ["F", "8d", 0.1627, 0.5675, 0.8405]], "relaxed_in": "r²SCAN", "starting_structure": "a measured one from the Crystallography Open Database", "slab": {"atoms": 128, "thickness_A": 16.9, "surface_cell": {"a": 5.91, "b": 16.1, "gamma": 90.0}}}, "values": {"surface_energy_J_per_m2": 0.54, "ionisation_energy_eV": 9.36, "electron_affinity_eV": 7.38, "ionisation_energy_hse06_eV": 10.49, "electron_affinity_hse06_eV": 7.18, "gap_at_face_eV": 1.68, "filled_surface_states_above_valence_top_eV": 0.3, "tensile_surface_stress_averaged_over_directions_N_per_m": 0.1, "outer_atoms_move_out_from_slab_middle_A": {"Tl": -0.37}}, "ground_state": {"method": "r²SCAN", "program": "our DFT code", "energy_above_hull_meV_per_atom": 0, "magnetic_order": "none"}, "notes_on_the_results": {"notes": ["The values leave out spin–orbit coupling, which takes the crystal's gap from 1.98 to 2.00 eV, and can move both band edges.", "Another cut of this face gives 0.49 J/m².", "The remaining notes are on the crystal's structure and ground state.", "Only estimates put some other structures of this formula higher, so one may still be lower. They rest partly on a stored DFT result in VASP's r²SCAN, shifted by a fit to the scale of our DFT code's r²SCAN, and partly on a structure that a learned potential relaxed, and DFT didn't."]}, "run_times": {"this_property": ["The learned potential PET-OMat, first guess at the structure, which DFT may not use (16 atoms): 7 s on 4 vCPUs (AMD EPYC).", "The learned potential PET-OMat, screening and relaxations of candidate slabs, 3 runs (at most 128 atoms): from 1.8 min (1 face) to 9.5 min (14 faces) on 16 vCPUs (AMD EPYC), summing to 14 min.", "Our DFT code, r²SCAN relaxation in a fixed cell, 8 runs (cell with vacuum): from 15 s (32 atoms, 12 k-points, 5 steps) to 73 s (128 atoms, 3 k-points, 7 steps) on 16 vCPUs (Intel Xeon), summing to 4.9 min.", "Our DFT code, r²SCAN single point, 9 runs (cell with vacuum): from 10 s (32 atoms, 20 k-points) to 2.2 min (128 atoms, 8 k-points) on 16 vCPUs (Intel Xeon), summing to 6.6 min.", "Our DFT code, r²SCAN single point, 6 runs: from 7 s (16 atoms, 75 k-points) to 32 s (32 atoms, 6 k-points, cell with vacuum) on 4 vCPUs (Intel Xeon), summing to 2.0 min.", "Our DFT code, r²SCAN single point with band energies, 4 runs (cell with vacuum): from 30 s (48 atoms, 15 k-points, bands at 22 k-points) to 3.9 min (128 atoms, 8 k-points, bands at 22 k-points) on 16 vCPUs, summing to 8.2 min.", "Our DFT code, r²SCAN single point with band energies, 2 runs (16 atoms, 54 k-points, bands at 1 k-point): 12 s each on 4 vCPUs (Intel Xeon).", "Our DFT code, HSE06 single point with band energies (16 atoms, 54 k-points, bands at 1 k-point): 17 s on 16 vCPUs (Intel Xeon).", "Our DFT code, HSE06 single point, 4 runs (cell with vacuum): from 32 s (32 atoms, 9 k-points) to 3.3 min (80 atoms, 3 k-points) on 16 vCPUs (Intel Xeon), summing to 8.0 min.", "Together these used 11 vCPU-hours.", "These runs were for 4 cuts of its faces together."]}}